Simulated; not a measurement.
{"formula": "Zr4CS", "space_group": "C2/m", "property": "relaxed structure and formation energy", "method": {"name": "r²SCAN", "program": "dft", "known_error": "On alloys and other crystals with few anions or none in our tests, it missed measured formation enthalpies by 0.05 eV per atom and volumes by 1.5% on average. Its competing phases and elements may have used any of our builds. Put on one zero, their energies agreed within 0.13 meV per atom in nine of ten, but about one magnetic run in fifty ended in another state."}, "notes": ["A learned potential took the relaxation's first steps, and DFT finished it. No distortion of lower symmetry was looked for, except any that an order of spins or orbitals brings, so the crystal may be unstable against one.", "In our tests the cohesive energies of 22 transition metals missed by 0.4 eV per atom on average, and a compound carries its elements' errors in proportion.", "The states at the Fermi level are averaged over about 0.1 eV.", "A label such as Zr1 counts that element's sites, in the structure's order."], "structure": {"cell": {"a": 12.306, "b": 3.392, "c": 6.109, "beta": 116.75}, "sites": [["Zr", "4i", 0.1319, 0, 0.8188], ["Zr", "4i", 0.3796, 0, 0.7444], ["C", "2a", 0, 0, 0], ["S", "2d", 0, 0.5, 0.5]], "relaxed_in": "r²SCAN", "before_relaxation": {"source": "a calculated one from the Alexandria database", "space_group": "C2/m", "cell": {"a": 12.293, "b": 3.389, "c": 6.136, "beta": 116.51}, "sites": [["Zr", "4i", 0.1323, 0, 0.8188], ["Zr", "4i", 0.3792, 0, 0.7447], ["C", "2a", 0, 0, 0], ["S", "2d", 0, 0.5, 0.5]]}}, "values": {"formation_energy_eV_per_atom": -0.956, "cohesive_energy_eV_per_atom": 6.51, "band_gap_eV": 0.0, "states_at_fermi_level_per_eV_per_atom": 0.41, "unenhanced_sommerfeld_coefficient_mJ_per_K2_per_mol_of_atoms": 0.96, "density_g_per_cm3": 5.96, "volume_Å3_per_atom": 18.98, "magnetic_order": "antiferromagnetic", "kind_of_order_is_decided_in_this_method": true, "net_moment_μB_per_formula_unit": 0.0, "dimensions_of_bonding": 3, "is_polar": false, "nearest_neighbours_Å": {"Zr–C": 2.33, "Zr–S": 2.53}, "neighbours": {"Zr1": "1 C at 2.34 Å, 2 S at 2.54 Å and 12 Zr at 3.22 to 3.79 Å", "Zr2": "2 C at 2.33 Å, 1 S at 2.53 Å and 12 Zr at 3.19 to 3.78 Å", "C": "6 Zr (4 at 2.33 and 2 at 2.34 Å) [CZr₆ octahedron, angles 87 to 93°]", "S": "6 Zr (2 at 2.53 and 4 at 2.54 Å) [SZr₆ octahedron, angles 84 to 96°]"}, "energy_above_hull_meV_per_atom": null}, "notes_on_the_results": {"notes": ["The energy above the hull has no value, since the competing phases weren't searched for spins that no one atom holds, which could lower them too. Nor were the elements, so the formation energy may be too low. The crystal's state without spin lies at least 80 meV per atom above the hull, by our list of measured and predicted phases in the same method, and perhaps much more. In a separate calculation of its elastic constants at 0 K, without spin, a strain lowered the structure's energy, so it came out mechanically unstable. These values are for it undistorted.", "Through its 1 C and 2 S, Zr1 shares edges with 3 Zr, and corners with 9 Zr (Zr–C/S–Zr 84 to 180°). Through its 2 C and 1 S, Zr2 shares edges with 3 Zr, and corners with 9 Zr (Zr–C/S–Zr 87 to 180°).", "The formation energy is relative to ω-Zr (lower in r²SCAN than its usual form), graphite and orthorhombic S₈.", "The spin density's absolute value adds up to 0.76 μB per formula unit, and the moments within atomic spheres, without their signs, to 0.11. Before it's relaxed, this state lies 1.3 meV per atom below the one without spin, and 1.3 on a finer k-mesh. Another pattern of the spins is too close in energy to rank, so the pattern is in doubt, and with it the bands near the Fermi level. DFT often gives a metal weak moments that the real one lacks, so this one's may not be real."]}, "run_times": {"relaxation_and_ground_state": ["The learned potential PET-MAD, first guess at the structure, which DFT may not use (6 atoms): 12 s on 4 vCPUs (AMD EPYC).", "r²SCAN single point, 9 runs (6 atoms): from 8 s (360 k-points, light settings) to 33 s (288 k-points, spin-polarised, light settings) on 4 vCPUs (AMD EPYC), summing to 2.3 min.", "r²SCAN single point, 4 runs (12 atoms, spin-polarised, light settings): from 13 s (180 k-points) to 25 s (192 k-points) on 16 vCPUs, summing to 79 s.", "r²SCAN relaxation (6 atoms, 324 k-points, 6 steps): 8 s on 16 vCPUs (AMD EPYC).", "r²SCAN single point, 20 runs: from 7 s (6 atoms, 192 k-points, light settings) to 7.8 min (6 atoms, 1,920 k-points, spin-polarised) on 4 vCPUs (Intel Xeon), summing to 35 min.", "r²SCAN relaxation (6 atoms, 864 k-points, spin-polarised, 5 steps): 10 min on 4 vCPUs (Intel Xeon).", "r²SCAN single point with band energies (6 atoms, 864 k-points, bands at 516 k-points, spin-polarised): 2.7 min on 4 vCPUs (Intel Xeon).", "Together these used 3.7 vCPU-hours."]}}